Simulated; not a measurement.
{"film": "Mo", "face": "Mo(110)", "precursor": "MoOF4", "co_reactants": ["N2H4"], "about": "A calculated cycle of thermal atomic layer deposition (ALD), in growth on one face of the film itself, so it says nothing of nucleation on another material. Its values are calculated, and use a measurement only where they say so. The precursor and the process may never have been tried, and volatility wasn't calculated. * marks an adsorbed species, (g) a gas and (s) a solid. Formulas show which atoms are joined, and no multiple bonds.", "caveat": "In rev-vdW-DF2's tests of this slab with Cl, CO and an adatom, a finer k-mesh than the energies' moved an energy of adsorption by up to 0.03 eV (1.5%), a wider cell (where the site was the same) by 0.02 eV (0.8%), and more held layers by 0.02 eV (0.9%), where the percentages are of those energies' mean size.", "series": ["Thermal ALD on Mo(110) with N2H4, in which the metal's precursor changes", "Thermal ALD on Mo(110) from MoOF4, in which the co-reactant changes", "Thermal ALD from MoOF4 and N2H4, in which the film or its face changes"], "conditions": "MoOF4 at 10 Pa for 2 s, then N2H4 at 100 Pa for 10 s, each followed by 5 s in vacuum.", "method": {"slab": "The slab was cut from the crystal at rev-vdW-DF2's lattice (a = 3.149 Å), and is 6.7 Å thick, with its lowest 50% of atoms held.", "dft": "Plane-wave PAW DFT in our DFT code. Each adsorbed fragment and each step was calculated alone on a slab about 11 to 14 Å wide. Learned potentials proposed poses and paths, and rev-vdW-DF2 gave the structures and the adsorbates' harmonic vibrations. r²SCAN+rVV10, optB88-vdW and RPBE are single points on those. optB88-vdW is close kin to rev-vdW-DF2, so their agreement shows little. RPBE has no dispersion, and can leave a molecule unbound on those structures, which acts as a false barrier to its landing, so its kinetics means little for bulky precursors.", "network": "The steps were listed by rule: the loss of each ligand, the scissions of small fragments, chosen transfers of H and of ligands, and the ways to volatile products. A step outside that list may be faster. A metal complex or silane that any of our cycles doses is taken only in the pose in which it lands, even where a step makes it on the face. Some have a form that is lower by 0.2 to about 2 eV, so such a step can be far too slow.", "rates": "Harmonic transition-state theory, on the adsorbates' own modes less a saddle's lowest, with those under 50 cm⁻¹ raised to that, and ideal gases with their full entropy. There's no tunnelling, and equivalent paths count once. Diffusion and a molecule's landing in its adsorbed state are assumed to have no barrier. An atom joins or leaves a solid, with no barrier, as a bare adatom. On a flat face a lone one usually lies well above the solid, so the last ligand may leave more easily at a real step or island. A metal atom can also do so with one of the face's O, as at a kink, and in a further run with one halogen. Either can give etching, which may or may not be real. Where DFT's layers of a compound film's own elements, or of Al or Zn, gather into islands, atoms also pass straight between those and the solids, which can speed etching as well as growth, though a step's values are a lone adatom's. Other atoms first have to leave theirs.", "simulation": "Our own mean-field rate equations, with 15 sites a nm² and nothing fitted to measurements, ran from the clean face for up to 100 cycles. Residues can go on building up for thousands, so even a growth that isn't marked as still changing may later fall, or stop. By-products never return, one with a metal, Si or B but no C or H leaves no faster than its vapour pressure in that functional allows (where it isn't also a reactant, and the calculated solids and 100 Pa of O2 can make it up; RPBE's is often many powers of ten above the others', and can give false etching), and the face keeps its structure. In a cycle, residues stay on top and block the face, and a solid that their chemical potentials favour is only noted. The precursor was also run by itself, on the steps that all its cycles on this face share, and once more with its metal's carbides, nitrides, oxides and phosphides free to grow and one atomic layer of the film within reach. Any carbon of its own can also become graphite, with no barrier, in a third such run, and in no other. In those three its own O, and its N except on a nitride, are crowded as its other fragments are. No other solid has a surface of its own, so the model can miss the growth of an oxide that ends a real window. The cycles ended sooner only where they repeated exactly, or were very slow to integrate. Any others are marked as still changing if their deposit varied by over 5% plus 0.005 atoms a nm² in the last 30, unless they swing. A swing's mean can depend on the time steps. Bare foreign adatoms that are under 1e-20 a site name no solid, unless the face also holds islands of them, or bare carbon chains.", "crowding": "A fragment's binding weakens as in DFT's layers of it, or of one with the same two or more atoms other than H, and steeply beyond the densest, which a small cell can make too sharp for a large ligand. Any other, and NH3, is raised by the layer's spreading pressure times its van der Waals footprint, and if it's volatile by at most its binding. Any attraction in DFT's layers is left out, unless single atoms gather into islands. A gas with a calculated vapour pressure counts as volatile above 1e-4 Pa, a sharp switch that can itself start or stop the growth. Only this cycle's own layers lend their curves, so another cycle on this face may crowd the same fragment differently. A molecule that may lie on top of the layer takes almost no room, so one that evaporates slowly can pile up past a layer. A metal complex's saddle is raised as its reactants are, and any other by the mean of its two sides. There are no hydrogen bonds between unlike species, so NH3 and H2O are hindered too much. In 5678 of our rev-vdW-DF2 calculations of a fragment or a saddle in a layer of another, made after this rule was chosen, the mean rise was 0.52 eV, and 0.80 eV by this rule, whose mean error was 0.50 eV (77% of the rises' mean size). 40% of those layers were of O, CO, Cl or F, and 75% on pure metals. A full layer can jam, since a step's products need their whole size in it, which can give a false lack of growth. Growth can be very sensitive to those sizes: making one residue 7% smaller cut one cycle's a hundredfold, and giving fragments that differ only in H their own sizes, in place of one, moved some onsets by over 200 K, in several functionals alike. The model also assumes that H crowds only H, that bare metal atoms crowd only each other, that a co-reactant's own O, N, halogen, Si, B, Al or Zn species crowd only each other (but for O beside a halide or oxide precursor), and that all the rest crowd each other. In DFT's layers those groups do crowd each other. The assumption stands in for a real layer's defects and for reactions on top of it, so the groups' amounts can add up to more than a real face holds. One further run has a single group."}, "checks_against_measurements": ["This model missed our pass mark against published processes (70% of each outcome right, and temperatures within 50 K, better than guessing their median and 75% in order). So did an earlier version, whose cases guided its changes. It ran at its own doses, on flat faces, and is fitted to no case, but wasn't built blind to any. Growth counted, self-limited or not, at any temperature that the paper tried, unless one foreign solid stayed favoured. The figures are rev-vdW-DF2's. Its new cases are too few for a pass. Of 6 processes that grew the metal, it grew it in 3, but all of those are just old cases with one more dose. In 6 that grew an oxide or a nitride, it grew no metal, but nothing else either. For 7 precursors, its temperatures of decomposition were a mean 219 K from the published ones (42% of the absolute temperature; +162 K with its sign), or 120 K (23%; +40 K) if their carbon can become graphite, against 85 K for guessing their median. Many of the published ones are only upper bounds, and one is disputed. On the old cases, which are no test of the changes, it grew the metal in 19 of the 24 that did (RPBE in 4, and rev-vdW-DF2 in 2 if every adsorbate crowds every other), and wrongly in 3 of the 11 that didn't. It was off by 78 K (16%; +58 K) in 18 lowest reported temperatures of growth, against 47 K for guessing, and by 267 K (50%; +255 K) in 8 of decomposition, or 126 K (24%; +37 K) with graphite, against 86 K. Temperatures outside 50 to 650 °C count as those ends, and without graphite 9 of the 15 precursors didn't decompose below 650 °C. Most of the processes that grew the metal burn the ligands of Ru, Rh or Ir, and none confirms the model's growth from a chloride, or of a silicide or an aluminide.", "Against the tabulated enthalpies of 26 whole reactions of 12 precursors (halides, carbonyls and RuO₄), for each molecule of precursor, the mean absolute error was 1.57 eV (47% of the mean size) in rev-vdW-DF2, 1.59 (47%) in r²SCAN+rVV10, 1.94 (57%) in optB88-vdW and 1.76 (52%) in RPBE. Every one was too far uphill in every method, so the methods' spread doesn't show this error. VASP repeated three of them in all but RPBE, and was a further 0.05 to 0.36 eV uphill (2% to 13% of the error). In rev-vdW-DF2, 93 differences between them of over 0.3 eV (5.1 on average) were 15% off, and 95% had the right sign. So rev-vdW-DF2 missed our pass mark (0.5 eV and 15%). For 3 that burn two precursors' ligands, the mean absolute error was 5.53 eV (8.9% of the mean size) in rev-vdW-DF2, 4.46 (7.1%) in r²SCAN+rVV10, 5.67 (9.1%) in optB88-vdW and 4.88 (7.8%) in RPBE. So rev-vdW-DF2 missed our pass mark (the same).", "Against 15 barriers of small molecules on Ru, Rh, Ir and NiAl, derived from measurements (three are those of functionals that match molecular beams, one of them RPBE), the mean absolute error was 0.41 eV (46% of the mean size) in rev-vdW-DF2, 0.50 (55%) in r²SCAN+rVV10, 0.35 (39%) in optB88-vdW and 0.16 (18%) in RPBE. On average rev-vdW-DF2 put the 7 from the gas 0.56 eV (77%) too low, the 5 splittings on the surface 0.29 eV (31%) too low and the 3 recombinations 0.28 eV (22%) too high. In rev-vdW-DF2, 29 differences between them of over 0.2 eV (0.87 on average) were 58% off, and 86% had the right sign. So rev-vdW-DF2 missed our pass mark (0.2 eV and 25%, with differences under 50% off and 85% right in sign). RPBE met it. Trends between faces are barely tested. No measured case had a halogen, a precursor or a large ligand, or was on Mo or a silicide.", "Against 9 binding energies of H, O and small molecules on Ru, Rh and Ir, derived from measurements, the mean absolute error was 0.33 eV (29% of the mean size) in rev-vdW-DF2, 0.49 (43%) in r²SCAN+rVV10, 0.33 (29%) in optB88-vdW and 0.29 (25%) in RPBE. In rev-vdW-DF2, all of them were too strong. RPBE's error is mostly that of NH₃ and two alkanes, which it binds too weakly or not at all. In rev-vdW-DF2, 7 differences between them of over 0.2 eV (0.61 on average) were 25% off, and 100% had the right sign. So rev-vdW-DF2 missed our pass mark (0.2 eV and 25%, with differences under 50% off and 85% right in sign). Trends between faces are barely tested. No measured case had a halogen, a precursor or a large ligand, or was on Mo or a compound."], "this_network": {"fragments": 38, "steps": {"with a saddle": 62, "with no saddle on their lowest proposed path": 1, "dropped, since a fragment of theirs falls apart by itself": 1}, "layers": 9}, "how_steps_are_given": "Each functional's list is the reaction energy and the barrier (electronic, in eV), and log10 of the rate constant per second at 200, 300 and 400 °C. All are for the bare face, and count from reactants that lie apart, so crowding changes them. A rate is the constant times each reactant's coverage, and a landing's is for one site at its dose's pressure. The bonds and the prefactor are rev-vdW-DF2's, and the prefactor goes with the electronic barrier at 300 °C. The lists of fastest steps rank only scissions, chosen transfers and desorption, and not additions or most other reverse steps, which may be faster.", "cycle": {"simulation": "rev-vdW-DF2's at 450 °C", "outcome": "self-limited growth, with solid Mo2N favoured", "its last cycle's balance for each Mo atom, to two figures, without traces but with side reactions, which an endless supply of gas can make huge": "8.8 MoOF4(g) + 51 N2H4(g) → Mo(s) + 2.5 MoF5(g) + 0.24 MoF4(g) + 1.2 MoOF3(g) + 3.8 MoO2F2(g) + 97 H2(g) + 51 N2(g) + 10 HF(g)", "doubt": "For its gases to leave at 450 °C, the model's crowding has to weaken their binding: MoO2F2's by at least 1.3 eV, MoF5's by at least 1.1 eV, MoOF3's by at least 1.3 eV and MoF4's by at least 1.4 eV. On a real face they may stay, or react in another way.", "route": "One closed route along that cycle's net flows, for one unit of Mo. Others run beside it, so its net reaction needn't be the balance.", "net": {"reaction": "2 MoOF4(g) + 3/2 N2H4(g) → Mo(s) + MoO2F2(g) + 3/2 N2(g) + 6 HF(g)", "electronic energy, and free energy at 200, 300 and 400 °C with each gas at 1 bar, in eV": {"rev-vdW-DF2": [1.76, -1.91, -2.59, -3.29], "r²SCAN+rVV10": [2.17, -1.5, -2.19, -2.89], "optB88-vdW": [2.01, -1.66, -2.35, -3.04], "RPBE": [1.2, -2.47, -3.15, -3.85]}, "agreement": "The functionals agree on the sign at 300 °C, where they differ by up to 0.96 eV, or 37% of its mean size.", "by_other_methods": {"about": "Enthalpy at 298 K, partly from measurement. The gases and the solid's free atoms are in each method, in Gaussians, with rev-vdW-DF2's vibrations. The atoms condense by their elements' measured enthalpies of sublimation (CRC Handbook, 2000), and a compound forms from its elements in rev-vdW-DF2. It has no spin–orbit coupling, whose lowering of a heavy atom would put deposition further downhill. No rate or simulation uses it. Against the tabulated enthalpies of 12 reductions of gaseous halides and oxides by H₂, the mean absolute error was 0.46 eV (20% of the mean size) in ωB97M-V, 0.55 (23%) in ωB97M(2) and 0.35 (15%) in CCSD(T). So ωB97M-V missed our pass mark (0.5 eV and 15%). On the 26 reactions by which the slabs' methods were checked, the mean absolute error was 0.72 eV (21% of the mean size) in ωB97M-V, 0.85 (25%) in ωB97M(2) and 0.32 (9.4%) in CCSD(T). On the 3 that burn ligands, the mean absolute error was 1.68 eV (2.7% of the mean size) in ωB97M-V, 1.68 (2.7%) in ωB97M(2) and 0.32 (2.1%) in CCSD(T) (on the 1 that gave a value). No scored case had Rh or Ir.", "enthalpy_at_25_°C_eV": {"CCSD(T)": -1.64, "ωB97M-V": -0.87, "ωB97M(2)": -0.76}}}, "doses": [{"dose": "MoOF4", "sum": "2 MoOF4(g) → Mo(s) + MoO2F2(g) + 6 F*", "steps": [{"step": "MoOF4(g) → MoOF4*", "times": "2", "rev-vdW-DF2": [-3.61, 0.0, 3.8, 3.7, 3.7], "r²SCAN+rVV10": [-4.19, 0.0, 3.8, 3.7, 3.7], "optB88-vdW": [-3.7, 0.0, 3.8, 3.7, 3.7], "RPBE": [-2.01, 0.0, 3.8, 3.7, 3.7]}, {"step": "MoOF4* → MoOF3* + F*, with no saddle by assumption", "times": "2", "note": "Many starts of MoOF4* fell apart as they relaxed on the learned potential PET-MAD, so the simulation lets it split and rejoin with no saddle, beside any path that has one. DFT didn't test that.", "reaction_energy_eV": {"rev-vdW-DF2": -0.59, "r²SCAN+rVV10": -0.57, "optB88-vdW": -0.61, "RPBE": -0.79}}, {"step": "MoOF3* → MoOF2* + F*", "times": "2", "rev-vdW-DF2": [-0.16, 0.44, 8.0, 8.8, 9.4], "r²SCAN+rVV10": [-0.23, 0.38, 8.7, 9.4, 9.9], "optB88-vdW": [-0.16, 0.41, 8.3, 9.1, 9.6], "RPBE": [0.0, 0.64, 5.9, 7.0, 7.9], "bonds_at_the_saddle": "Mo–F 2.38 Å", "log10_prefactor": 12.7}, {"step": "MoO2F2* → MoO2F* + F*", "rev-vdW-DF2": [-0.27, 0.45, 8.3, 9.2, 9.7], "r²SCAN+rVV10": [-0.36, 0.43, 8.5, 9.3, 9.9], "optB88-vdW": [-0.27, 0.42, 8.7, 9.4, 10.0], "RPBE": [-0.16, 0.48, 8.0, 8.9, 9.5], "bonds_at_the_saddle": "Mo–F 2.96 Å", "log10_prefactor": 13.1}, {"step": "MoO2F* → MoOF* + O*", "rev-vdW-DF2": [-0.43, 0.25, 10.0, 10.4, 10.8], "r²SCAN+rVV10": [-0.43, 0.22, 10.3, 10.7, 11.0], "optB88-vdW": [-0.46, 0.22, 10.3, 10.7, 11.0], "RPBE": [-0.49, 0.2, 10.5, 10.9, 11.1], "bonds_at_the_saddle": "Mo–O 2.97 Å", "log10_prefactor": 12.6}, {"step": "MoOF* → MoF* + O*", "rev-vdW-DF2": [-0.1, 0.67, 5.5, 6.8, 7.6], "r²SCAN+rVV10": [-0.15, 0.67, 5.6, 6.8, 7.7], "optB88-vdW": [-0.11, 0.65, 5.8, 7.0, 7.9], "RPBE": [-0.21, 0.56, 6.7, 7.7, 8.5], "bonds_at_the_saddle": "Mo–O 3.62 Å", "log10_prefactor": 12.7}, {"step": "MoOF2* + O* → MoO2F2*, with no saddle by assumption", "times": "2", "note": "Many starts of MoO2F2* fell apart as they relaxed on the learned potential PET-MAD, so the simulation lets it split and rejoin with no saddle, beside any path that has one. DFT didn't test that.", "reaction_energy_eV": {"rev-vdW-DF2": 0.38, "r²SCAN+rVV10": 0.44, "optB88-vdW": 0.4, "RPBE": 0.38}}, {"step": "MoO2F2* → MoO2F2(g)", "rev-vdW-DF2": [4.05, 4.05, -24.8, -17.4, -12.2], "r²SCAN+rVV10": [4.54, 4.54, -30.0, -21.7, -15.9], "optB88-vdW": [4.08, 4.08, -25.1, -17.6, -12.4], "RPBE": [2.51, 2.51, -8.3, -3.8, -0.7], "log10_prefactor": 18.3}, {"step": "MoF* → Mo* + F*", "rev-vdW-DF2": [0.16, 0.58, 6.5, 7.6, 8.3], "r²SCAN+rVV10": [0.12, 0.62, 6.1, 7.2, 8.0], "optB88-vdW": [0.13, 0.55, 6.8, 7.8, 8.5], "RPBE": [0.41, 0.72, 5.0, 6.3, 7.3], "bonds_at_the_saddle": "Mo–F 2.80 Å", "log10_prefactor": 12.7}, {"step": "Mo* → Mo(s)", "reaction_energy_eV": {"rev-vdW-DF2": -1.12, "r²SCAN+rVV10": -1.18, "optB88-vdW": -1.03, "RPBE": -0.99}}]}, {"dose": "N2H4", "sum": "3/2 N2H4(g) + 6 F* → 3/2 N2(g) + 6 HF(g)", "steps": [{"step": "N2H4(g) → N2H4*", "times": "3/2", "rev-vdW-DF2": [-1.73, 0.0, 5.2, 5.1, 5.1], "r²SCAN+rVV10": [-1.88, 0.0, 5.2, 5.1, 5.1], "optB88-vdW": [-1.71, 0.0, 5.2, 5.1, 5.1], "RPBE": [-0.91, 0.0, 5.2, 5.1, 5.1]}, {"step": "N2H4* → NH2NH* + H*", "times": "3/2", "rev-vdW-DF2": [-1.25, 0.58, 8.2, 9.0, 9.6], "r²SCAN+rVV10": [-1.34, 0.59, 8.1, 8.9, 9.5], "optB88-vdW": [-1.24, 0.63, 7.7, 8.6, 9.2], "RPBE": [-1.12, 0.69, 7.0, 8.0, 8.7], "bonds_at_the_saddle": "N–H 1.30 Å", "log10_prefactor": 14.1}, {"step": "NH2NH* → NHNH* + H*", "times": "3/2", "rev-vdW-DF2": [-0.79, 0.97, 5.1, 6.6, 7.6], "r²SCAN+rVV10": [-0.88, 1.0, 4.8, 6.3, 7.4], "optB88-vdW": [-0.76, 1.02, 4.6, 6.1, 7.3], "RPBE": [-0.65, 1.1, 3.8, 5.5, 6.7], "bonds_at_the_saddle": "N–H 1.45 Å", "log10_prefactor": 15.1}, {"step": "NHNH* → 2 NH*", "times": "3/2", "rev-vdW-DF2": [-2.44, 0.22, 11.5, 11.9, 12.1], "r²SCAN+rVV10": [-2.61, 0.25, 11.3, 11.7, 12.0], "optB88-vdW": [-2.48, 0.2, 11.8, 12.1, 12.3], "RPBE": [-2.42, 0.23, 11.4, 11.8, 12.1], "bonds_at_the_saddle": "N–N 1.80 Å", "log10_prefactor": 13.9}, {"step": "NH* → H* + N*", "times": "3", "rev-vdW-DF2": [-0.2, 1.16, 2.6, 4.5, 5.9], "r²SCAN+rVV10": [-0.25, 1.21, 2.1, 4.1, 5.5], "optB88-vdW": [-0.2, 1.22, 2.0, 4.0, 5.4], "RPBE": [-0.2, 1.19, 2.4, 4.3, 5.7], "bonds_at_the_saddle": "N–H 1.30 Å", "log10_prefactor": 14.8}, {"step": "F* + H* → HF*", "times": "6", "rev-vdW-DF2": [1.68, 1.78, -4.8, -1.6, 0.7], "r²SCAN+rVV10": [1.88, 1.99, -7.1, -3.4, -0.9], "optB88-vdW": [1.73, 1.84, -5.5, -2.2, 0.2], "RPBE": [1.46, 1.62, -3.2, -0.2, 1.9], "bonds_at_the_saddle": "F–H 1.16 Å", "log10_prefactor": 14.1}, {"step": "HF* → HF(g)", "times": "6", "rev-vdW-DF2": [0.32, 0.32, 10.9, 11.4, 11.7], "r²SCAN+rVV10": [0.41, 0.41, 9.9, 10.6, 11.0], "optB88-vdW": [0.32, 0.32, 10.8, 11.3, 11.6], "RPBE": [0.05, 0.05, 13.0, 13.1, 13.1], "log10_prefactor": 14.2}, {"step": "2 N* → N2*", "times": "3/2", "rev-vdW-DF2": [1.97, 2.59, -13.7, -8.9, -5.6], "r²SCAN+rVV10": [2.1, 2.78, -15.8, -10.7, -7.0], "optB88-vdW": [2.07, 2.63, -14.1, -9.3, -5.8], "RPBE": [2.01, 2.6, -13.8, -9.0, -5.6], "bonds_at_the_saddle": "N–N 1.82 Å", "log10_prefactor": 13.8}, {"step": "N2* → N2(g)", "times": "3/2", "rev-vdW-DF2": [1.61, 1.61, -0.6, 2.4, 4.4], "r²SCAN+rVV10": [1.8, 1.8, -2.6, 0.7, 3.0], "optB88-vdW": [1.5, 1.5, 0.6, 3.3, 5.2], "RPBE": [0.78, 0.78, 8.3, 9.7, 10.6], "log10_prefactor": 16.5}]}]}, "competing_reactions": {"fastest_steps_of_each_reactant_and_ligand": {"MoOF4*": [{"step": "MoOF4* → MoOF3* + F*, with no saddle by assumption", "values": "as above"}, {"step": "MoOF4* → MoF4* + O*", "rev-vdW-DF2": [-0.93, 0.13, 11.3, 11.6, 11.8], "r²SCAN+rVV10": [-0.98, 0.12, 11.4, 11.6, 11.8], "optB88-vdW": [-0.93, 0.12, 11.5, 11.7, 11.8], "RPBE": [-0.93, 0.1, 11.7, 11.9, 12.0], "bonds_at_the_saddle": "Mo–O 2.60 Å", "log10_prefactor": 12.7}, {"step": "MoOF4* → MoOF3* + F*", "rev-vdW-DF2": [-0.59, 0.18, 10.6, 10.9, 11.2], "r²SCAN+rVV10": [-0.57, 0.09, 11.5, 11.7, 11.8], "optB88-vdW": [-0.61, 0.17, 10.7, 11.0, 11.2], "RPBE": [-0.79, 0.37, 8.5, 9.2, 9.7], "bonds_at_the_saddle": "Mo–F 2.42 Å", "log10_prefactor": 12.5}, {"step": "MoOF4* → MoOF4(g)", "rev-vdW-DF2": [3.61, 3.61, -20.1, -13.5, -8.9], "r²SCAN+rVV10": [4.19, 4.19, -26.3, -18.6, -13.3], "optB88-vdW": [3.7, 3.7, -21.1, -14.4, -9.7], "RPBE": [2.01, 2.01, -3.1, 0.5, 3.0], "log10_prefactor": 18.2}], "N2H4*": [{"step": "N2H4* → 2 NH2*", "rev-vdW-DF2": [-2.65, 0.28, 11.2, 11.6, 11.9], "r²SCAN+rVV10": [-2.78, 0.39, 10.0, 10.7, 11.1], "optB88-vdW": [-2.7, 0.24, 11.6, 12.0, 12.2], "RPBE": [-2.57, 0.27, 11.3, 11.7, 12.0], "bonds_at_the_saddle": "N–N 1.79 Å", "log10_prefactor": 14.1}, {"step": "N2H4* → NH2NH* + H*", "values": "as above"}, {"step": "N2H4* + O* → NH2NH* + OH*", "rev-vdW-DF2": [-0.13, 0.69, 6.7, 7.7, 8.5], "r²SCAN+rVV10": [-0.17, 0.74, 6.1, 7.3, 8.1], "optB88-vdW": [-0.13, 0.7, 6.5, 7.6, 8.4], "RPBE": [-0.02, 0.72, 6.3, 7.4, 8.2], "bonds_at_the_saddle": "N–H 1.39 Å, H–O 1.14 Å", "log10_prefactor": 13.7}, {"step": "N2H4* → N2H4(g)", "rev-vdW-DF2": [1.73, 1.73, -0.6, 2.5, 4.6], "r²SCAN+rVV10": [1.88, 1.88, -2.1, 1.2, 3.5], "optB88-vdW": [1.71, 1.71, -0.3, 2.6, 4.7], "RPBE": [0.91, 0.91, 8.2, 9.7, 10.7], "log10_prefactor": 17.7}]}, "the_precursor_alone": {"about": "One dose and purge of the precursor on the clean face at 400 °C, in rev-vdW-DF2's simulation.", "gases_given_off_less_taken_up_per_nm2": {"MoOF4(g)": -6.8, "MoF5(g)": 2.8, "MoO2F2(g)": 0.8, "MoOF3(g)": 0.39, "MoF4(g)": 0.15}, "left_on_each_nm2": {"F*": 9.5, "O*": 4.8}, "doubt": "For its gases to leave at 400 °C, the model's crowding has to weaken their binding: MoF5's by at least 1.3 eV, MoO2F2's by at least 1.5 eV and MoOF3's by at least 1.5 eV. On a real face they may stay, or react in another way.", "one_of_its_routes": "MoOF4(g) → 1/5 Mo(s) + 4/5 MoF5(g) + O*", "steps": [{"step": "MoOF4(g) → MoOF4*", "values": "as above"}, {"step": "MoOF4* → MoF4* + O*", "times": "4/5", "values": "as above"}, {"step": "MoOF4* → MoOF3* + F*, with no saddle by assumption", "times": "1/5", "values": "as above"}, {"step": "MoOF3* → MoF3* + O*", "times": "1/5", "rev-vdW-DF2": [-0.43, 0.38, 8.9, 9.6, 10.1], "r²SCAN+rVV10": [-0.48, 0.34, 9.3, 9.9, 10.3], "optB88-vdW": [-0.42, 0.37, 9.0, 9.6, 10.1], "RPBE": [-0.37, 0.45, 8.1, 8.9, 9.5], "bonds_at_the_saddle": "Mo–O 2.86 Å", "log10_prefactor": 12.9}, {"step": "MoF3* → MoF2* + F*", "times": "1/5", "rev-vdW-DF2": [-0.44, 0.35, 9.0, 9.7, 10.1], "r²SCAN+rVV10": [-0.51, 0.34, 9.2, 9.8, 10.2], "optB88-vdW": [-0.47, 0.33, 9.2, 9.8, 10.3], "RPBE": [-0.25, 0.53, 7.1, 8.1, 8.8], "bonds_at_the_saddle": "Mo–F 2.26 Å", "log10_prefactor": 12.8}, {"step": "MoF2* → MoF* + F*", "times": "1/5", "rev-vdW-DF2": [0.3, 0.93, 4.0, 5.7, 6.9], "r²SCAN+rVV10": [0.25, 0.94, 3.9, 5.6, 6.8], "optB88-vdW": [0.3, 0.93, 4.0, 5.7, 7.0], "RPBE": [0.15, 0.79, 5.5, 6.9, 8.0], "bonds_at_the_saddle": "Mo–F 2.29 Å", "log10_prefactor": 13.9}, {"step": "MoF* → Mo* + F*", "times": "1/5", "values": "as above"}, {"step": "MoF4* + F* → MoF5*, with no saddle by assumption", "times": "4/5", "note": "Many starts of MoF5* fell apart as they relaxed on the learned potential PET-MAD, so the simulation lets it split and rejoin with no saddle, beside any path that has one. DFT didn't test that.", "reaction_energy_eV": {"rev-vdW-DF2": 0.63, "r²SCAN+rVV10": 0.6, "optB88-vdW": 0.64, "RPBE": 0.44}}, {"step": "MoF5* → MoF5(g)", "times": "4/5", "rev-vdW-DF2": [4.0, 4.0, -23.3, -16.0, -11.0], "r²SCAN+rVV10": [4.52, 4.52, -28.8, -20.6, -14.8], "optB88-vdW": [4.08, 4.08, -24.1, -16.7, -11.6], "RPBE": [2.62, 2.62, -8.6, -3.9, -0.6], "log10_prefactor": 19.2}, {"step": "Mo* → Mo(s)", "times": "1/5", "values": "as above"}]}, "by_thermodynamics": {"about": "Each reactant's most favourable overall reaction by itself or with the film, whatever its rate, among the calculated solids and this network's gases, by rev-vdW-DF2's free energy at 300 °C.", "MoOF4": "none", "N2H4": {"reaction": "4 Mo(s) + N2H4(g) → 2 Mo2N(s) + 2 H2(g)", "electronic energy, and free energy at 200, 300 and 400 °C with each gas at 1 bar, in eV": {"rev-vdW-DF2": [-2.49, -3.43, -3.52, -3.62], "r²SCAN+rVV10": [-2.29, -3.23, -3.32, -3.42], "optB88-vdW": [-2.59, -3.53, -3.63, -3.73], "RPBE": [-1.28, -2.22, -2.32, -2.42]}, "agreement": "The functionals agree on the sign at 300 °C, where they differ by up to 1.31 eV, or 41% of its mean size."}}, "decomposition_in_the_gas": {"method": "Single points in Gaussian bases in our DFT code, on PBE0-D3(BJ) structures, for the single steps that a search with the learned potential OrbMol-v2 found likeliest. Saddles have transition-state theory's rates, and bonds that break without one a ceiling, from rejoining at every collision. The rates are for 10 Pa of the vapour in 100 Pa of N2, and are forward ones alone, so less is lost where the products rejoin. Surfaces, chains and routes of several steps aren't counted, and can be far faster. Against 5 measured rates of silanes' and aluminium alkyls' eliminations at high pressure, the rates were off by a mean factor of 18.1 in ωB97M-V, 19.8 in PBE0-D3(BJ) and 86.0 in r²SCAN-D4. As free-energy barriers, in ωB97M-V, 8 differences between them of over 0.2 eV (0.68 on average) were 29% off, and 100% had the right sign. So ωB97M-V missed our pass mark (tenfold, with differences under 50% off and 85% right in sign). No transition metal's rate was checked, nor the slowing at low pressure. These rates aren't in the simulation.", "MoOF4": {"fastest_at_400_°C": "MoOF4 → MoOF3 + F", "log10 of a ceiling on the calculated channels' forward rate per second at 200, 300 and 400 °C": {"ωB97M-V": [-27.2, -19.4, -14.2], "PBE0-D3(BJ)": [-27.4, -19.6, -14.3], "r²SCAN-D4": [-32.3, -23.6, -17.5], "ωB97M(2)": [-28.7, -20.7, -15.2], "CCSD(T)": [-27.8, -19.9, -14.6]}}, "N2H4": {"fastest_at_400_°C": "N2H4 → 2 NH2", "doubts": ["The total lacks N2H4 → NHNH + H2, which has no rate but may be faster."], "log10 of a ceiling on the calculated channels' forward rate per second at 200, 300 and 400 °C": {"ωB97M-V": [-16.7, -11.6, -8.0], "PBE0-D3(BJ)": [-16.1, -11.1, -7.6], "r²SCAN-D4": [-13.5, -9.0, -5.9], "ωB97M(2)": [-16.8, -11.7, -8.1], "CCSD(T)": [-15.6, -10.7, -7.3]}}}}, "simulated_growth": {"about": "Simulated every 25 °C. Growth is the metal's atoms a nm² in the last cycle, and counts from 0.15. It's unlimited, as in chemical vapour deposition, if it's over 30 or if a dose of the precursor by itself still deposits over a quarter as much after 200 to 1,900 s of it, on the shared steps, which lack any traps or routes that this cycle's add. That deposit may then still be changing, by tenfold or more. What one reactant deposits otherwise is named at about that share, and etching is a net loss of the metal. Such rates assume an endless supply of gas. Self-limited growth needn't be saturated, since the cycle may clear the residues that stop a reactant by itself. A window is where growth is self-limited, the metal's share of the deposit is within 9 at.% of the film's, the precursor doesn't go on depositing with its residues, and no foreign solid is named. One is named only if it's favoured at the end of every dose (in unlimited growth, of the precursor's), among the elements and the incomplete set of compounds, nearly all binary, that were calculated. The face also has to hold over one atom a nm² of each of its foreign elements, even if only in whole ligands, so a solid may be favoured within a window too. Of several, the one that gains most for each of its atoms is named, though another may be more stable. Where the cycles swing, and no solid passes that test in all of them, one that passes it in over half of them is named. All four functionals put every checked deposition from a halide, a carbonyl or RuO4 too far uphill, by about half of its enthalpy's mean size, so a lack of growth, or etching, may be false even where they agree.", "doubt": "At 325 °C in RPBE the cycles don't settle, but swing, and their mean is given. Such swings need the model's uniform layer, and may not be real. Up to 400 °C the film is etched as MoF4 in only some functionals (350 to 400 °C in RPBE), so that may be their error. Near or below the simulated amounts of NH*, N* and O*, DFT's layers rebuild the face or react, so their saturation is unsure, and a real face may go on reacting.", "rev-vdW-DF2": {"outcomes": {"50 to 425 °C": "no growth of Mo, with solid MoN favoured", "450 °C": "self-limited growth, with solid Mo2N favoured", "475 to 550 °C": "self-limited growth", "575 to 650 °C": "no growth of Mo"}, "°C": [100, 150, 200, 250, 300, 350, 400], "Mo in a cycle": [0, 0, 0, 0, 0, 0, 0], "Mo from the precursor alone": [0, 0, 0, 0, 0, 0, 0], "still_changing_in_the_last_cycle": "650 °C", "where_the_layer_swings_from_cycle_to_cycle_so_that_the_last_ones'_mean_is_given": "550 and 600 to 625 °C", "at_400_°C_where_the_cycles_give_no_growth": {"left_on_each_nm2": {"N*": 9.2, "F*": 7.0, "O*": 6.6}, "most_limiting_step": "F* + H* → HF*, in the dose and purge of N2H4. Its barrier on the bare face is 1.78 eV. Made ten times faster both ways, it raises the growth a few cycles later from 0.0019 to 0.085, the most of 10 tried that pile up no residue. Over the last 20 of 200 more cycles the mean growth is 0.085 with that haste, and 0.0019 without."}}, "r²SCAN+rVV10": {"outcomes": {"50 to 475 °C": "no growth of Mo, with solid MoN favoured", "500 to 650 °C": "no growth of Mo"}, "°C": [100, 150, 200, 250, 300, 350, 400], "Mo in a cycle": [0, 0, 0, 0, 0, 0, 0], "Mo from the precursor alone": [0, 0, 0, 0, 0, 0, 0], "where_the_layer_swings_from_cycle_to_cycle_so_that_the_last_ones'_mean_is_given": "500 to 625 °C", "at_400_°C_where_the_cycles_give_no_growth": {"left_on_each_nm2": {"N*": 11, "O*": 10, "F*": 3.8}}}, "optB88-vdW": {"outcomes": {"50 to 400 °C": "no growth of Mo, with solid MoN favoured", "425 to 450 °C": "no growth of Mo, with solid Mo2N favoured", "475 to 575 °C": "self-limited growth", "600 to 650 °C": "no growth of Mo"}, "°C": [100, 150, 200, 250, 300, 350, 400], "Mo in a cycle": [0, 0, 0, 0, 0, 0, 0], "Mo from the precursor alone": [0, 0, 0, 0, 0, 0, 0], "still_changing_in_the_last_cycle": "650 °C", "where_the_layer_swings_from_cycle_to_cycle_so_that_the_last_ones'_mean_is_given": "575 to 625 °C", "at_400_°C_where_the_cycles_give_no_growth": {"left_on_each_nm2": {"F*": 8.8, "N*": 8.5, "O*": 5.2}}}, "RPBE": {"outcomes": {"50 °C": "no growth of Mo, with solid Mo2N favoured", "75 to 175 °C": "no growth of Mo, with solid MoN favoured", "200 to 275 °C": "no growth of Mo, with solid Mo2N favoured", "300 to 325 °C": "no growth of Mo", "350 to 650 °C": "etching"}, "°C": [100, 150, 200, 250, 300, 350, 400], "Mo in a cycle": [0, 0, 0, 0, 0, -0.84, -0.8], "Mo from the precursor alone": [0, 0, 0, 0, 0, 0, 0], "where_the_layer_swings_from_cycle_to_cycle_so_that_the_last_ones'_mean_is_given": "325 °C", "at_325_°C_where_the_cycles_give_no_growth": {"left_on_each_nm2": {"F*": 13, "N*": 8.1, "O*": 1.0}}}, "rev-vdW-DF2, if every adsorbate crowds every other": {"50 to 125 °C": "no growth of Mo, with solid MoN favoured", "150 to 350 °C": "no growth of Mo, with solid MoO2 favoured", "375 to 525 °C": "no growth of Mo", "550 to 625 °C": "self-limited growth", "650 °C": "no growth of Mo"}, "rev-vdW-DF2, if a metal atom can join or leave the film with one halogen, as at a kink": {"50 to 425 °C": "no growth of Mo, with solid MoN favoured", "450 °C": "no growth of Mo, with solid Mo2N favoured", "475 to 600 °C": "no growth of Mo", "625 °C": "self-limited growth", "650 °C": "no growth of Mo"}}, "one_simulated_cycle": {"about": "Cycle 100 of rev-vdW-DF2's simulation at 450 °C, on each nm². Only the largest amounts are given.", "doses": [{"dose": "MoOF4", "gases_given_off_less_taken_up": {"MoOF4(g)": -2.5, "MoO2F2(g)": 1.1, "MoF5(g)": 0.73, "MoOF3(g)": 0.36, "MoF4(g)": 0.069, "N2(g)": 0.039}, "left_after_its_purge": {"F*": 8.4, "N*": 7.9, "O*": 5.9}}, {"dose": "N2H4", "gases_given_off_less_taken_up": {"H2(g)": 28, "N2H4(g)": -15, "N2(g)": 15, "HF(g)": 3.0}, "left_after_its_purge": {"N*": 8.0, "O*": 5.9, "F*": 5.4}}]}, "simulated_window_up_to_400_°C": {"rev-vdW-DF2": "none", "r²SCAN+rVV10": "none", "optB88-vdW": "none", "RPBE": "none", "agreement": "No functional has one.", "rev-vdW-DF2, if every adsorbate crowds every other": "none", "rev-vdW-DF2, if a metal atom can join or leave the film with one halogen, as at a kink": "none"}}